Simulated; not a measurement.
{"formula": "Ba2Cu3O6", "space_group": "Fmmm", "property": "orbital make-up of the electronic states", "method": {"name": "r²SCAN, with Löwdin's projections of the states", "program": "our DFT code", "known_error": "In our tests on 61 crystals, our DFT code and VASP agreed within 0.05 eV on a centre and 1 point on a share nine times in ten, but another choice of orbitals often changes a share by 10 to 60% of itself, and typically moves a centre by 0.1 eV, or by 0.3 for an early metal's d and 0.7 for a metal's p."}, "notes": ["Our DFT code projects the states on free atoms' orbitals, made orthogonal by Löwdin's method, and our own script averages over energy, so counts and shares are approximate.", "A shell's centre is the mean energy of the middle 80% of its filled states, over all its element's atoms, and its marks are the means around their 10% and 90% points. Its count includes its share of the bonds, so a formally empty shell has one too.", "What a shell has below the lowest energy that is counted, as in the 2s bands of N, O and F, is left out, so its count can be short.", "Energies are from the Fermi level, and states are counted down to −12 eV, or −17 for Ba 5p. A shell may have gaps between its marks, so its centre is a mean and needn't be a level. Weight in a distant band can pull a mark far out, and the centre too.", "Densities of states are of both spins, and are converged to about 5%, except beside narrow peaks and in dips. Those at the Fermi level are averaged over about 0.1 eV, so beside a steep edge they take in its tail.", "The rest of the states lies in shells that aren't named, such as most elements' outer s, or in no orbital, as between the atoms. Most metals' empty p shells aren't projected on, so their neighbours' counts and shares take in part of that weight.", "The empty d shell of Ba is projected on for the shares, and not for the counts.", "The d shell of Ba is wide enough to take in part of the neighbours' states, so its weight at the Fermi level can be too high.", "These states are calculated without spin–orbit coupling, which would split Ba 5p.", "The remaining notes are on the crystal's structure and ground state.", "Without a U, r²SCAN can turn an insulating oxide or halide with moments into a metal.", "r²SCAN can give a metal moments that are too large, or that the real one lacks, and can choose the wrong order."], "values": {"filled_shells": {"Ba 5p": {"electrons_per_atom": 5.9, "centre_eV": -12.07, "lower_mark_eV": -12.3, "upper_mark_eV": -11.0}, "Cu 3d": {"electrons_per_atom": 9.1, "centre_eV": -4.04, "lower_mark_eV": -6.1, "upper_mark_eV": -2.0}, "O 2p": {"electrons_per_atom": 5.1, "centre_eV": -3.52, "lower_mark_eV": -6.1, "upper_mark_eV": -1.6}}, "states_at_the_fermi_level_per_eV_per_atom": 0.57, "mean_states_per_eV_per_atom_in_ranges_from_the_fermi_level": {"−1.5 to 0 eV": 0.16, "−0.3 to 0 eV": 0.3, "0 to 0.3 eV": 0.33, "0 to 1.5 eV": 0.3}, "shares_at_the_fermi_level_percent": {"O 2p": 57, "Cu 3d": 35, "Ba 5d": 3, "the rest": 5}, "states_at_the_fermi_level_per_eV_per_atom_of_its_element": {"Ba 5d": 0.097, "Cu 3d": 0.72, "O 2p": 0.59}}, "structure": {"cell": {"a": 8.234, "b": 11.226, "c": 14.542}, "sites": [["Ba", "8f", 0.25, 0.25, 0.25], ["Ba", "8h", 0, 0.2332, 0], ["Cu", "8g", 0.3056, 0, 0], ["Cu", "16n", 0.1519, 0, 0.1484], ["O", "16m", 0, 0.1157, 0.1844], ["O", "32p", 0.2149, 0.1124, 0.4099]], "relaxed_in": "r²SCAN", "starting_structure": "a calculated one from the Materials Project"}, "ground_state": {"method": "r²SCAN", "program": "our DFT code", "energy_above_hull_meV_per_atom": 67, "magnetic_order": "ferromagnetic"}, "notes_on_the_results": {"notes": ["Within 1.5 eV of the Fermi level the density of states, per eV and atom and averaged over about 0.1 eV, is highest (1.09) at the lower end of that range. Unaveraged, it is under 0.002, as in a gap or a very light band, from about −1.07 to −0.22 eV.", "The remaining notes are on the crystal's structure and ground state.", "The crystal lies 67 meV per atom above another structure of this formula, one from the Materials Project in space group P2/m.", "The ground state's Fermi level lies about 0.2 eV above a gap of about 0.9 eV, with 2 electrons between them for every 22 atoms."]}, "run_times": {"this_property": ["Our DFT code, r²SCAN single point with density of states, 2 runs (22 atoms, 6×6×6 k-mesh, 11×11×11 k-mesh for the density of states, spin-polarised): 2.5 to 3.2 min each on 16 vCPUs (AMD EPYC).", "Of these, the runs added for the analysis of the shells (methods run: r²SCAN) used 51 vCPU-minutes.", "Of these, the runs added for the analysis of the Fermi level (methods run: r²SCAN) used 40 vCPU-minutes.", "A calculation may also rest on runs that weren't added for it."]}}